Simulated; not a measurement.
{"formula": "CaCuN", "space_group": "Cmcm", "property": "relaxed structure and formation energy", "method": {"name": "r²SCAN", "program": "dft", "known_error": "On compounds other than oxides and halides in our tests, it missed measured formation enthalpies by 0.06 eV per atom and volumes by 1.6% on average. Its competing phases and elements may have used any of our builds. Put on one zero, their energies agreed within 0.13 meV per atom in nine of ten, but about one magnetic run in fifty ended in another state."}, "notes": ["The hull is built from a list of measured and predicted phases of these elements, in the same method. Most of those were relaxed by a learned potential and then loosely by DFT, which in a few left the potential's cell as it was.", "In our tests the cohesive energies of 22 transition metals missed by 0.4 eV per atom on average, and a compound carries its elements' errors in proportion.", "The formation energy is relative to fcc Ca, fcc Cu and N₂ molecules."], "caution": "Some of these results are doubtful; see the notes after them.", "structure": {"cell": {"a": 4.732, "b": 9.296, "c": 4.643}, "sites": [["Ca", "4c", 0, 0.2907, 0.25], ["Cu", "4a", 0, 0, 0], ["N", "4c", 0, 0.8411, 0.25]], "relaxed_in": "r²SCAN", "before_relaxation": {"source": "a calculated one from the Open Quantum Materials Database", "space_group": "Cmc2_1", "cell": {"a": 4.672, "b": 9.355, "c": 4.756}, "sites": [["Ca", "4a", 0, 0.209, 0], ["Cu", "4a", 0, 0.4954, 0.2954], ["N", "4a", 0, 0.3434, 0.5544]]}}, "values": {"formation_energy_eV_per_atom": -0.579, "energy_above_hull_meV_per_atom": 78, "cohesive_energy_eV_per_atom": 4.17, "band_gap_eV": 0.51, "gap_is_direct": false, "least_direct_gap_eV": 0.6, "density_g_per_cm3": 3.83, "volume_Å3_per_atom": 17.02, "magnetic_order": "none", "dimensions_of_bonding": 3, "is_polar": false, "nearest_neighbours_Å": {"Cu–N": 1.88, "Ca–N": 2.41}, "neighbours": {"Ca": "4 N (2 at 2.41 and 2 at 2.63 Å) and 6 Cu (2 at 2.94 and 4 at 3.28 Å)", "Cu": "2 N at 1.88 Å (180° apart), 2 Cu at 2.32 Å and 6 Ca (2 at 2.94 and 4 at 3.28 Å)", "N": "2 Cu at 1.88 Å (76° apart) and 4 Ca (2 at 2.41 and 2 at 2.63 Å)"}, "shortest_distances_of_other_pairs_Å": {"Ca–Ca": 3.4}, "lowest_mixture_of_other_formulas": [{"formula": "Ca6Cu3N5", "space_group": "P4_2mc", "share_of_atoms": 0.667, "formation_energy_eV_per_atom": -0.756, "structure_is_by_analogy": true}, {"formula": "Cu", "share_of_atoms": 0.191}, {"formula": "CaN2", "space_group": "I4/mmm", "share_of_atoms": 0.143, "formation_energy_eV_per_atom": -0.648, "structure_is_from": "the Materials Project"}], "energy_above_that_mixture_meV_per_atom": 17}, "notes_on_the_results": {"notes": ["DFT reaches this structure both by itself and after a learned potential has taken the relaxation's first steps. No distortion of lower symmetry was looked for, except any that an order of spins or orbitals brings, so the crystal may be unstable against one.", "With a gap as narrow as this crystal's, r²SCAN can put the wrong valley lowest, as it does in Ge.", "The crystal's relaxation began in space group Cmc2_1 with 6 atoms in the primitive cell, and ended within 0.03 Å of the higher symmetry of space group Cmcm.", "Through its 4 N, Ca shares edges with 4 Ca, and corners with 4 Ca (Ca–N–Ca 124 to 158°). That count leaves out Cu.", "The crystal lies 78 meV per atom above another structure of this formula, one from Alexandria in space group P4_2/mmc. That structure has a formation energy of −0.658 eV per atom and 15.1 Å³ per atom, and is listed with 6 atoms in its primitive cell. On its own mesh of k-points, that structure's gap is 0.6 eV in r²SCAN (a full calculation, which looks between those k-points, may find it up to 1 eV narrower, or closed).", "No moments survive from a start with parallel spins.", "The band gap is indirect, from the zone-boundary point k = (0, 1, 0) to Γ. The least direct gap lies at a point near k = (0, 0.08, 0). Here k is in the reciprocal axes of the conventional cell.", "At its size, the gap in r²SCAN is typically 20 to 40% too narrow, by our tests, and can be under half the real one."]}, "run_times": {"relaxation_and_ground_state": ["The learned potential PET-MAD, first guess at the structure, which DFT may not use (6 atoms): 13 s on 4 vCPUs (AMD EPYC).", "r²SCAN single point, 4 runs (6 atoms): from 6 s (384 k-points) to 8 s (96 k-points, spin-polarised) on 4 vCPUs, summing to 28 s.", "r²SCAN relaxation, 4 runs (6 atoms): from 6 s (96 k-points, 5 steps) to 12 s (200 k-points, 6 steps) on 4 vCPUs, summing to 36 s.", "r²SCAN single point with band energies, 3 runs (6 atoms, 240 k-points): from 7 s (bands at 23 k-points) to 16 s (bands at 179 k-points) on 4 vCPUs (Intel Xeon), summing to 30 s.", "Together these used 7.1 vCPU-minutes."]}}